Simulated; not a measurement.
{"formula": "Y6Te5S", "space_group": "C2/m", "property": "plasma frequency and Fermi velocity", "method": {"name": "r²SCAN+rVV10", "program": "The DFT code and BoltzTraP2 26.3.1", "known_error": "In our tests on 28 metals, its plasma frequencies missed the measured ones by 13% in the median and were mostly too high, most of all in the magnets Fe and FeSn, at 1.7 and 2.6 times the measured."}, "notes": ["BoltzTraP2 interpolated the bands from 553 irreducible k-points. The sums over the Fermi surface are at 300 K, without spin–orbit coupling. The plasma frequency is Drude's, unscreened. All electrons are taken to have one mean free path λ, which isn't calculated. Correlations that make electrons heavier are left out."], "caution": "Some of these results are doubtful; see the notes after them.", "structure": {"cell": {"a": 7.443, "b": 12.849, "c": 7.377, "beta": 109.35}, "sites": [["Y", "4i", 0.2873, 0, 0.7308], ["Y", "8j", 0.2182, 0.3536, 0.7209], ["Te", "2a", 0, 0, 0], ["Te", "4g", 0, 0.322, 0], ["Te", "4h", 0, 0.1641, 0.5], ["S", "2d", 0, 0.5, 0.5]], "relaxed_in": "r²SCAN+rVV10", "starting_structure": "a calculated one from the Alexandria database"}, "values": {"plasma_frequency_eV": 1.11, "rms_fermi_velocity_1e5_m_per_s": 2.74, "resistivity_times_mean_free_path_1e-16_ohm_m2": 123, "lowest_plasma_frequency_eV": 0.95, "highest_plasma_frequency_eV": 1.34, "resistivity_times_mean_free_path_along_best_axis_1e-16_ohm_m2": 91.9, "resistivity_times_mean_free_path_along_worst_axis_1e-16_ohm_m2": 161}, "ground_state": {"method": "r²SCAN+rVV10", "program": "dft", "energy_above_hull_meV_per_atom": 21, "magnetic_order": "none"}, "notes_on_the_results": {"notes": ["The plasma frequency is 1.34 eV at 7° from a, 0.99 at 7° from the normal to the ab plane and 0.95 along b, with a root mean square of 1.11. On their own k-mesh, these sums have 0.17 states per eV and atom at the Fermi level.", "The resistivity times λ is 91.9 × 10⁻¹⁶ Ω m² along a, 138 normal to the ab plane and 161 along b, with a harmonic mean of 123.", "In this method it has few carriers, whose number rests on a slight overlap of the bands, so these figures are only rough."]}, "run_times": {"this_property": ["r²SCAN+rVV10 single point with band energies, 5 runs (12 atoms, 135 k-points): from 15 s (bands at 88 k-points) to 32 s (bands at 553 k-points) on 16 vCPUs (AMD EPYC), summing to 1.9 min.", "BoltzTraP2, band interpolation and Boltzmann transport, 3 runs (12 atoms, 5 bands): from 2 s (88 irreducible k-points) to 4 s (553 irreducible k-points) on 4 vCPUs (AMD EPYC), summing to 8 s.", "Together these used 32 vCPU-minutes."]}}